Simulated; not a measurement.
{"formula": "ZrO2", "crystal": "monoclinic ZrO2", "space_group": "P2_1/c", "property": "how much a point defect lowers the lattice thermal conductivity", "of": {"defect": "Al on Zr's site", "site": "4e (0.2237, 0.0419, 0.2903)", "charge": -1, "unpaired_electrons": 0, "guest's_distance_from_that_site_in_r²SCAN_Å": 0.26, "masses_amu": {"Al": 27.0, "Zr": 91.2}, "1e20_per_cm3_as_percent_of_the_atoms": 0.12}, "series": ["Defects on Zr's site in monoclinic ZrO2, at a charge of −1, as scatterers of heat", "Al on Zr's site in monoclinic ZrO2, at each charge, as a scatterer of heat", "Al on Zr's site in different crystals, at a charge of −1, as a scatterer of heat"], "method": {"programs": "VASP 6.6.1 for the forces, phono3py 4.13 for three-phonon scattering and the Boltzmann equation, FourPhonon 1.3 for four-phonon scattering, and our own scripts for the sum over the three lowest branches, isotope scattering (by Tamura's formula), relaxations, force constants and T-matrix", "steps": ["The defect's spin and starting structure were taken from a separate search of ours in VASP, among several structures. By that search's energies in r²SCAN, set against HSE06's band edges, this is its stable charge for Fermi levels from 1.14 to 5.21 eV above the valence-band top, in a gap of 5.21 eV.", "It was relaxed in r²SCAN in supercells of 72 and 144 sites, and from r²SCAN's structure in HSE06 and in PBEsol in 72, each at that method's own lattice constants, in a uniform background charge. Its distances and stretching constants are given for the large supercell in r²SCAN, and for the small one in the other two.", "In each of those, force constants were calculated for the guest and its first neighbours, and for any far-moved or spin-bearing atoms and their neighbours, by moves of ±0.02 Å, with symmetry used for equivalent atoms. In r²SCAN's small supercell that was done for the nearest 14 atoms, out to about the second neighbours, and every method takes the outer ones' part from there. In r²SCAN's large supercell it was also done for 5 atoms at the ends of the bonds beyond those that the strain weakens most, and every method takes their part from there. HSE06 and PBEsol take the change from the small supercell to the large one from r²SCAN. Further out, to about 9 Å, the change in the force constants comes from the defect's strain and the pure crystal's third-order constants.", "Each phonon's rate of scattering is the T-matrix's, which holds to all orders for one defect in an endless crystal (after Mingo and others, 2010). It's averaged over the defect's orientations, multiplied by the concentration, and added to the phonon's other rates. A rate that is given for a frequency is a weighted mean over the phonons within about 12% of it, each scaled to it as the fourth power (or within about 20% and as the square, for the pure crystal's). So near a sharp resonance it can be far from the rate at that very frequency. Mass and bonds interfere, so their separate parts don't add up to the whole. A resonance here is a frequency at which one scattering channel's phase shift rises through an odd multiple of π/2, where that channel scatters as strongly as it can. It may be sharp or very broad, and is counted only if the shift goes on by at least 0.1π before it falls back. The shifts are found with the crystal's spectrum smoothed over about 0.2% of its highest frequency, so a resonance that needs a sharper feature of that spectrum, such as a flat band's edge, isn't counted. In 200 tests on coarser grids of frequencies and wavevectors, 96% gave the same result within 3%. In the others the lowest resonance moved by up to 60%, or was found on only one grid.", "The pure crystal was relaxed in each method, at 0 K and with no thermal expansion. HSE06's was relaxed in r²SCAN with the hybrid's change in the forces and stress added, as found in a supercell of 72 atoms.", "Its harmonic force constants come from moving each atom by ±0.02 Å, in r²SCAN in a supercell of 144 atoms. HSE06's and PBEsol's are those, plus the method's own difference from r²SCAN in 72 atoms. Each supercell has one k-point, away from Γ, and a cutoff of 420 eV. The dipoles' long-range part has VASP's Born charges in PBEsol, and the electronic permittivity in r²SCAN from our DFT code. It's multiplied by 1.04 in HSE06 and 0.92 in PBEsol, as fitted to their distant force constants.", "Its third- and fourth-order constants were fitted to the forces in small, randomly shaken supercells, in r²SCAN and in PBEsol. HSE06 has no fit of its own. It takes r²SCAN's, with the third order multiplied by 1.03, the ratio of the two methods' cubic forces in one shaken supercell.", "The conductivity is the lattice's alone, with three-phonon, four-phonon and natural isotope scattering, and is a mean over directions unless one is named. Relaxation times were summed over a mesh of 2,197 wavevectors, except in the three lowest branches, which our own script summed over 6,000 distinct ones that crowd towards Γ. There the three- and four-phonon rates are interpolated, with the three-phonon ones near Γ calculated on meshes two and four times as fine. For longer waves than were calculated, both are taken to fall as the square of the frequency. What the full solution of the Boltzmann equation adds to the relaxation times' result was taken from a mesh of 125 wavevectors, and the tunnelling between branches was added."], "known_error": "This method missed our pass mark against measurements at 300 K. For 11 impurities that give few free carriers, r²SCAN's added thermal resistivity is typically off by a factor of 1.6, either way, where the mark was 1.5. The worst three are off by 2.5 to 3, and the conductivity itself typically by 22%. Of 21 pairs of their samples that differ clearly, 15 are in the right order. A twelfth impurity gave no result. No oxide is in that check. It's much worse for dopants that give free carriers. For five in Si, 3C-SiC and GaN, the measured added resistivity is typically four times r²SCAN's, and can be far more, probably because the carriers' own scattering is left out. So these values aren't those of a crystal with that many free carriers. The change in the force constants is cut off beyond the nearest atoms, in every method alike. Against r²SCAN's own forces for a frozen sound wave, on ten dopants, that put the bonds' part of the scattering off by about 10% in the middle of the acoustic band, and by a typical factor of 1.5 (2.7 at worst) at the lowest frequencies tested, either way. Against published calculations of 12 defects, r²SCAN's added resistivity is within 40% for nine. For three shallow dopants it's about two to four times smaller than theirs, which we haven't explained."}, "results": {"r²SCAN": {"mean_conductivity_at_300_K_without_free_carriers_W_per_m_K": {"pure": 10.9, "1e17 per cm³": 10.9, "1e18 per cm³": 10.8, "1e19 per cm³": 10.7, "1e20 per cm³": 9.64, "1e21 per cm³": 6.04}, "defects_per_cm3_that_lower_it_by": {"a tenth": 8.6e+19, "half": "over 1e21"}, "with_1e20_defects_per_cm3": {"fall_at_300_K_percent": 11, "added_thermal_resistivity_at_300_K_m_K_per_kW": 12, "conductivity_at_300_K_with_part_of_the_scattering_W_per_m_K": {"the change of mass alone": 10.5, "the change of the bonds alone": 9.22}, "other_conductivities_W_per_m_K": {"along a, at 300 K": {"pure": 10.6, "with_defects": 9.42}, "along b, at 300 K": {"pure": 12.6, "with_defects": 11.1}, "across a and b, at 300 K": {"pure": 9.39, "with_defects": 8.39}, "at 200 K": {"pure": 17.6, "with_defects": 14.4}, "at 400 K": {"pure": 8.03, "with_defects": 7.4}, "at 600 K": {"pure": 5.47, "with_defects": 5.22}, "with boundaries that limit free paths to 20 nm, at 300 K": {"pure": 5.2, "with_defects": 4.69}, "with boundaries that limit free paths to 100 nm, at 300 K": {"pure": 7.6, "with_defects": 6.68}, "with boundaries that limit free paths to 1000 nm, at 300 K": {"pure": 9.68, "with_defects": 8.5}}, "below_which_half_of_the_heat_is_carried_by_relaxation_times_at_300_K": {"frequency_THz": {"pure": 2.9}, "free_path_nm": {"pure": 27}}, "mean_scattering_rates_of_phonons_at_300_K_per_ns": {"1.5 THz": {"by_the_defects": 1.9, "by_their_mass_alone": 0.23, "by_their_bonds_alone": 2.0, "in_the_pure_crystal": 55}, "2 THz": {"by_the_defects": 5.8, "by_their_mass_alone": 0.7, "by_their_bonds_alone": 7.1, "in_the_pure_crystal": 85}, "3 THz": {"by_the_defects": 38, "by_their_mass_alone": 3.9, "by_their_bonds_alone": 100, "in_the_pure_crystal": 170}, "4 THz": {"by_the_defects": 92, "by_their_mass_alone": 12, "by_their_bonds_alone": 120, "in_the_pure_crystal": 270}, "6 THz": {"by_the_defects": 100, "by_their_mass_alone": 53, "by_their_bonds_alone": 99, "in_the_pure_crystal": 480}, "8 THz": {"by_the_defects": 140, "by_their_mass_alone": 51, "by_their_bonds_alone": 140, "in_the_pure_crystal": 680}}}, "lowest_resonance": {"frequency_THz": 6.7}, "the_guest's_neighbours": [{"to": "1 O", "distance_Å": 1.86, "stretching_constant_eV_per_Å2": 5.3}, {"to": "1 O", "stretching_constant_eV_per_Å2": 2.1}, {"to": "1 O", "distance_Å": 1.96, "stretching_constant_eV_per_Å2": 0.6}, {"to": "1 O", "stretching_constant_eV_per_Å2": -1.0}, {"to": "1 O", "distance_Å": 2.07, "stretching_constant_eV_per_Å2": -1.7}, {"to": "1 O", "distance_Å": 2.1, "stretching_constant_eV_per_Å2": -2.5}, {"to": "1 O", "distance_Å": 2.83, "stretching_constant_eV_per_Å2": -1.6}], "Zr's_neighbours_in_the_pure_crystal": [{"to": "1 O", "distance_Å": 2.06, "stretching_constant_eV_per_Å2": 6.4}, {"to": "1 O", "distance_Å": 2.07, "stretching_constant_eV_per_Å2": 5.7}, {"to": "1 O", "distance_Å": 2.15, "stretching_constant_eV_per_Å2": 3.5}, {"to": "2 O", "distance_Å": 2.17, "stretching_constant_eV_per_Å2": 3.2}, {"to": "1 O", "distance_Å": 2.26, "stretching_constant_eV_per_Å2": 1.2}, {"to": "1 O", "distance_Å": 2.26, "stretching_constant_eV_per_Å2": -0.1}], "principal_stiffnesses_against_moving_that_atom_alone_eV_per_Å2": {"Al": [9.2, 11.4, 16.1], "Zr in the pure crystal": [21.6, 22.9, 23.0]}}, "HSE06": {"mean_conductivity_at_300_K_without_free_carriers_W_per_m_K": {"pure": 10.7, "1e17 per cm³": 10.7, "1e18 per cm³": 10.7, "1e19 per cm³": 10.5, "1e20 per cm³": 9.43, "1e21 per cm³": 5.85}, "defects_per_cm3_that_lower_it_by": {"a tenth": 8.1e+19, "half": "over 1e21"}, "with_1e20_defects_per_cm3": {"fall_at_300_K_percent": 12, "added_thermal_resistivity_at_300_K_m_K_per_kW": 13, "conductivity_at_300_K_with_part_of_the_scattering_W_per_m_K": {"the change of mass alone": 10.4, "the change of the bonds alone": 8.95}, "other_conductivities_W_per_m_K": {"along a, at 300 K": {"pure": 10.7, "with_defects": 9.45}, "along b, at 300 K": {"pure": 12.0, "with_defects": 10.5}, "across a and b, at 300 K": {"pure": 9.44, "with_defects": 8.4}, "at 200 K": {"pure": 17.5, "with_defects": 14.1}, "at 400 K": {"pure": 7.95, "with_defects": 7.28}, "at 600 K": {"pure": 5.42, "with_defects": 5.15}, "with boundaries that limit free paths to 20 nm, at 300 K": {"pure": 5.15, "with_defects": 4.63}, "with boundaries that limit free paths to 100 nm, at 300 K": {"pure": 7.5, "with_defects": 6.55}, "with boundaries that limit free paths to 1000 nm, at 300 K": {"pure": 9.53, "with_defects": 8.31}}, "below_which_half_of_the_heat_is_carried_by_relaxation_times_at_300_K": {"frequency_THz": {"pure": 2.9}, "free_path_nm": {"pure": 27}}, "mean_scattering_rates_of_phonons_at_300_K_per_ns": {"1.5 THz": {"by_the_defects": 2.0, "by_their_mass_alone": 0.22, "by_their_bonds_alone": 2.2, "in_the_pure_crystal": 54}, "2 THz": {"by_the_defects": 6.7, "by_their_mass_alone": 0.66, "by_their_bonds_alone": 9.9, "in_the_pure_crystal": 86}, "3 THz": {"by_the_defects": 48, "by_their_mass_alone": 3.7, "by_their_bonds_alone": 110, "in_the_pure_crystal": 170}, "4 THz": {"by_the_defects": 96, "by_their_mass_alone": 11, "by_their_bonds_alone": 110, "in_the_pure_crystal": 280}, "6 THz": {"by_the_defects": 98, "by_their_mass_alone": 54, "by_their_bonds_alone": 98, "in_the_pure_crystal": 490}, "8 THz": {"by_the_defects": 140, "by_their_mass_alone": 47, "by_their_bonds_alone": 140, "in_the_pure_crystal": 690}}}, "lowest_resonance": {"frequency_THz": 6.7}, "the_guest's_neighbours": [{"to": "1 O", "distance_Å": 1.86, "stretching_constant_eV_per_Å2": 4.6}, {"to": "1 O"}, {"to": "1 O", "stretching_constant_eV_per_Å2": 0.8}, {"to": "2 O"}, {"to": "1 O"}, {"to": "1 O", "distance_Å": 2.83, "stretching_constant_eV_per_Å2": -1.6}], "Zr's_neighbours_in_the_pure_crystal": [{"to": "1 O", "stretching_constant_eV_per_Å2": 6.2}, {"to": "1 O", "distance_Å": 2.06, "stretching_constant_eV_per_Å2": 5.4}, {"to": "3 O", "distance_Å": 2.15, "stretching_constant_eV_per_Å2": 3.3}, {"to": "1 O", "distance_Å": 2.25, "stretching_constant_eV_per_Å2": 1.0}, {"to": "1 O", "distance_Å": 2.26, "stretching_constant_eV_per_Å2": -0.5}], "principal_stiffnesses_against_moving_that_atom_alone_eV_per_Å2": {"Al": [9.4, 11.5, 16.0], "Zr in the pure crystal": [22.1, 23.4, 23.7]}}, "PBEsol": {"mean_conductivity_at_300_K_without_free_carriers_W_per_m_K": {"pure": 10.8, "1e17 per cm³": 10.8, "1e18 per cm³": 10.8, "1e19 per cm³": 10.7, "1e20 per cm³": 9.68, "1e21 per cm³": 6.13}, "defects_per_cm3_that_lower_it_by": {"a tenth": 9.2e+19, "half": "over 1e21"}, "with_1e20_defects_per_cm3": {"fall_at_300_K_percent": 11, "added_thermal_resistivity_at_300_K_m_K_per_kW": 11, "conductivity_at_300_K_with_part_of_the_scattering_W_per_m_K": {"the change of mass alone": 10.5, "the change of the bonds alone": 9.31}, "other_conductivities_W_per_m_K": {"along a, at 300 K": {"pure": 10.4, "with_defects": 9.33}, "along b, at 300 K": {"pure": 12.8, "with_defects": 11.3}, "across a and b, at 300 K": {"pure": 9.34, "with_defects": 8.39}, "at 200 K": {"pure": 17.9, "with_defects": 14.7}, "at 400 K": {"pure": 7.98, "with_defects": 7.39}, "at 600 K": {"pure": 5.42, "with_defects": 5.18}, "with boundaries that limit free paths to 20 nm, at 300 K": {"pure": 5.16, "with_defects": 4.67}, "with boundaries that limit free paths to 100 nm, at 300 K": {"pure": 7.55, "with_defects": 6.68}, "with boundaries that limit free paths to 1000 nm, at 300 K": {"pure": 9.64, "with_defects": 8.53}}, "below_which_half_of_the_heat_is_carried_by_relaxation_times_at_300_K": {"frequency_THz": {"pure": 2.8}, "free_path_nm": {"pure": 28}}, "mean_scattering_rates_of_phonons_at_300_K_per_ns": {"1.5 THz": {"by_the_defects": 2.1, "by_their_mass_alone": 0.24, "by_their_bonds_alone": 2.1, "in_the_pure_crystal": 55}, "2 THz": {"by_the_defects": 6.2, "by_their_mass_alone": 0.72, "by_their_bonds_alone": 7.7, "in_the_pure_crystal": 86}, "3 THz": {"by_the_defects": 35, "by_their_mass_alone": 4.1, "by_their_bonds_alone": 87, "in_the_pure_crystal": 170}, "4 THz": {"by_the_defects": 84, "by_their_mass_alone": 12, "by_their_bonds_alone": 110, "in_the_pure_crystal": 270}, "6 THz": {"by_the_defects": 99, "by_their_mass_alone": 50, "by_their_bonds_alone": 96, "in_the_pure_crystal": 480}, "8 THz": {"by_the_defects": 130, "by_their_mass_alone": 53, "by_their_bonds_alone": 130, "in_the_pure_crystal": 710}}}, "lowest_resonance": {"frequency_THz": 6.5}, "the_guest's_neighbours": [{"to": "1 O", "distance_Å": 1.87, "stretching_constant_eV_per_Å2": 4.9}, {"to": "1 O"}, {"to": "1 O", "stretching_constant_eV_per_Å2": 0.6}, {"to": "1 O", "stretching_constant_eV_per_Å2": -0.8}, {"to": "1 O", "stretching_constant_eV_per_Å2": -1.0}, {"to": "1 O"}, {"to": "1 O", "distance_Å": 2.79, "stretching_constant_eV_per_Å2": -1.6}], "Zr's_neighbours_in_the_pure_crystal": [{"to": "1 O", "stretching_constant_eV_per_Å2": 6.1}, {"to": "1 O", "distance_Å": 2.06, "stretching_constant_eV_per_Å2": 5.7}, {"to": "1 O", "distance_Å": 2.15}, {"to": "1 O", "distance_Å": 2.15, "stretching_constant_eV_per_Å2": 3.3}, {"to": "1 O", "distance_Å": 2.17, "stretching_constant_eV_per_Å2": 3.3}, {"to": "1 O", "distance_Å": 2.23, "stretching_constant_eV_per_Å2": 1.7}, {"to": "1 O", "distance_Å": 2.25, "stretching_constant_eV_per_Å2": 0.0}], "principal_stiffnesses_against_moving_that_atom_alone_eV_per_Å2": {"Al": [9.1, 10.6, 15.2], "Zr in the pure crystal": [21.0, 22.5, 22.7]}}}, "structure": {"host": {"cell_in_Å": {"r²SCAN": {"a": 5.153, "b": 5.229, "c": 5.327, "β": 99.356}, "HSE06": {"a": 5.146, "b": 5.204, "c": 5.318, "β": 99.431}, "PBEsol": {"a": 5.128, "b": 5.215, "c": 5.293, "β": 99.557}}, "sites_in_r²SCAN": [["Zr", "4e", 0.2237, 0.0419, 0.2903], ["O", "4e", 0.0506, 0.7425, 0.5215], ["O", "4e", 0.4302, 0.1654, 0.6567]], "starting_structure": "a measured one from the Crystallography Open Database"}, "the_guest's_place_in_r²SCAN_as_fractions_of_the_cell": [0.255, 0.023, 0.329], "nearby_atoms_in_r²SCAN_in_Å_from_the_guest_with_x_along_a_and_y_in_the_plane_of_a_and_b": [["Al", 0.0, 0.0, 0.0], ["O", 1.56, -1.01, 0.11], ["O", 0.63, 0.7, 1.7], ["O", 0.93, 1.48, -0.88], ["O", -1.58, 1.12, 0.67], ["O", -0.76, -1.18, -1.51], ["O", -1.14, -1.45, 1.02], ["O", -1.45, 1.33, -2.04], ["Zr", 2.36, -0.35, 2.0], ["Zr", -0.52, 2.23, 2.37], ["Zr", -2.75, -0.33, 1.97], ["Zr", -2.29, -2.44, -0.62], ["O", 1.19, -1.87, 2.74]]}, "notes": {"on all the methods": ["These values are for this defect alone, spread at random, with no clusters or precipitates. The higher concentrations may be far more than the crystal can dissolve.", "A charged defect comes with free carriers or with other defects that balance its charge, and their own scattering is left out, as is any heat that carriers conduct. For a shallow dopant, the free carriers can scatter more than the dopant does.", "The charge's pull on the ions is included only within the supercell. In 16 tests in r²SCAN, carrying it on to 11 Å by Coulomb's law typically raised the added resistivity by about 10% (from −4 to +21%), so it's probably a little low here, unless other charges screen that pull. The rates at the lowest frequencies typically rose by half, and at most nearly threefold, while some others fell. In 56 more tests it moved the lowest resonance by over 10% in about a tenth, and at most by a factor of two.", "Spin–orbit coupling is left out.", "In r²SCAN, the added resistivity at 1e20 per cm³ changes by 1.2% without the finest mesh of wavevectors, by relaxation times, and by 2.4% if the second neighbours' own force constants come from the strain alone.", "One of the pure crystal's shear moduli can be found from its long waves in two ways, which elasticity requires to agree. As speeds of sound, they differ by 9% in r²SCAN, probably from errors in the supercell's most distant force constants. ", "The fit of r²SCAN's third-order constants leaves 11% of the cubic forces unexplained, against 3 to 6% in most of our crystals, so the pure crystal's scattering is less sure.", "The pure crystal's own force constants and scattering rates were calculated once beforehand, in 842 core-hours, which the runs below leave out.", "VASP prints its BRMIX warning once in a charged cell's first, rough run, since that starts from neutral atoms' density. That one is harmless."]}, "run_times": ["r²SCAN relaxation in VASP (72 atoms): 863 s on 16 vCPUs (Intel Xeon).", "r²SCAN force constants in VASP, 3 runs (72 atoms): 1,515 to 3,031 s each on 16 vCPUs (AMD EPYC, Intel Xeon).", "the change in the force constants, and the supercell's stability, 5 runs: 1 to 2 s each on 4 vCPUs (AMD EPYC, Intel Xeon).", "r²SCAN relaxation in VASP (144 atoms): 1,558 s on 32 vCPUs (AMD EPYC).", "r²SCAN force constants in VASP, 13 runs (144 atoms): 912 to 2,075 s each on 32 vCPUs (AMD EPYC, Intel Xeon).", "the T-matrix, and the Boltzmann equation in phono3py, 3 runs: 146 to 193 s each on 16 vCPUs (AMD EPYC, Intel Xeon).", "the scattering's phase shifts, for any resonances, 3 runs: 59 to 95 s each on 16 vCPUs (AMD EPYC, Intel Xeon).", "HSE06 relaxation in VASP (72 atoms): 1,287 s on 32 vCPUs (AMD EPYC).", "HSE06 force constants in VASP, 4 runs (72 atoms): 2,339 to 3,537 s each on 32 vCPUs (AMD EPYC, Intel Xeon).", "PBEsol relaxation in VASP (72 atoms): 262 s on 16 vCPUs (Intel Xeon).", "PBEsol force constants in VASP (72 atoms): 1,841 s on 16 vCPUs (Intel Xeon)."]}